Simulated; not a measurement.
{"formula": "Ba2Pd2Sb", "space_group": "C2/c", "property": "optical response and colour of a metal", "method": {"name": "r²SCAN+rVV10", "program": "dft", "known_error": "In our tests on 21 metals, its reflectance near 633 nm missed the measured one by 4 percentage points in the median, but by 19 to 28 in copper, TiN and AuAl₂, and in an earlier test by 38 in VN."}, "notes": ["The spectrum is that of independent particles, without local fields or spin–orbit coupling. The free electrons' damping isn't calculated, but taken as 0.1 eV. The transitions between bands are smeared by 0.1 eV, and their lifetimes, which would smooth peaks and dips, are left out.", "A reflectance is a flat surface's at normal incidence, and the colour is that of its mirror reflection in daylight. They and ε are means over polarisations. The film is free-standing and has that mean ε, and the sunlight is AM1.5G. The sphere is far smaller than the wavelength, and a value for a range is a mean over photon energy.", "The lowest plasmon is taken as the first energy at which ε₁ rises through zero with an ε₂ under 2, or under 5 if that zero is sharp. The strongest peak of energy loss can lie far higher. Over 8 eV ε₁ often grazes zero, so the plasmon can be many eV wide, and another zero could have counted. Its energy hasn't been tested against measurement."], "values": {"unscreened_plasma_energy_of_free_electrons_eV": 1.91, "least_unscreened_plasma_energy_over_polarisations_eV": 1.21, "polarisation_of_plasmon_and_onset": "in the direction in which the crystal conducts best", "lowest_plasmon_eV": 9.47, "interband_onset_eV": null, "reflectance_percent": {"450 nm": 41, "550 nm": 41, "633 nm": 44, "650 nm": 44}, "permittivity_at_633_nm": {"ε1": 3.4, "ε2": 13}, "interband_ε2": {"0.5 eV": 36, "0.75 eV": 17, "1 eV": 12, "1.25 eV": 15, "1.5 eV": 15, "2 eV": 13, "3 eV": 10, "5 eV": 6.5}, "colour_CIELAB": {"L*": 70, "a*": 3, "b*": 1, "C*": 3}, "sunlight_absorbed_by_an_opaque_piece_percent": 56, "daylight_through_a_10_nm_film_percent": 37, "width_of_hyperbolic_range_eV": 0.0, "absorption_of_a_small_sphere_in_water_um2_per_um3": {"400 to 700 nm": 17, "700 to 1350 nm": 6.0}, "mean_interband_ε2_from_800_to_2500_nm": 17}, "structure": {"cell": {"a": 10.391, "b": 6.128, "c": 8.752, "beta": 103.48}, "sites": [["Ba", "8f", 0.1475, 0.1452, 0.1499], ["Pd", "8f", 0.1308, 0.3756, 0.4939], ["Sb", "4e", 0, 0.65, 0.25]], "relaxed_in": "r²SCAN+rVV10", "starting_structure": "a calculated one from the Alexandria database"}, "ground_state": {"method": "r²SCAN+rVV10", "program": "dft", "energy_above_hull_meV_per_atom": 83, "magnetic_order": "none"}, "notes_on_the_results": {"notes": ["The free electrons' plasma energy is 1.91 eV (2.4 at 28° from c, 1.9 at 41° from a and 1.2 along b). The plasmon is given for light polarised in the direction in which the crystal conducts best. That polarisation's ε₁ first rises through zero at 1.08 eV, but with an ε₂ of 14 that is too damped to count as a plasmon. The lowest zero that is sharp, or has little loss, is the plasmon at 9.47 eV.", "Up to 8 eV, the mean ε₂ of the transitions between bands has local peaks of 16 at 1.4 eV and 11 at 3.9 eV. For light polarised in the direction in which the crystal conducts best, the ε₂ of the transitions between bands is already over 1 at 0.3 eV, the lowest energy that is looked at, so no onset is given. A clear window, in which it stays under 1 just above the plasmon, is looked for only where the plasmon lies under 5 eV.", "At 633 nm, by axis, ε is −3.0 + 16i at 6° from c, 5.5 + 11i nearly perpendicular to the bc plane and 7.6 + 13i along b. Depending on the polarisation, the reflectance runs from 38 to 54%, a contrast of 16 points.", "The absorption of a small sphere of it in water has no strong, clear peak between 0.5 and 5 eV, but rises to 69 μm² per μm³ by 5 eV. The sphere's plasmon needs ε₁ near −3.5 and a small ε₂.", "From 0.3 eV, the lowest energy that is looked at, to 1.14 eV, ε₁ is negative for one polarisation and positive for another, and that is the widest of several such stretches. But to count as hyperbolic it has to be larger in size than ε₂ in both, and no such range is 0.05 eV wide. Within that stretch it comes nearest at 0.88 eV, where ε is −12 + 22i at 32° from a and 14 + 6.5i along b."]}, "run_times": {"this_property": ["r²SCAN+rVV10 single point with independent-particle optics (10 atoms, 245 k-points, 187 bands, k·p interpolation between the k-points): 1.8 min on 16 vCPUs (Intel Xeon)."]}}